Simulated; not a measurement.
{"title": "The residual resistivity of IrAl (CsCl type) with F on sites of Ir, 2.8 for each 100 of all its sites, which is 6% of its Ir sites", "composition, at.%": {"Ir": 47.2, "Al": 50.0, "F": 2.8}, "the perfect crystal": "IrAl (CsCl type), Pm-3m (221)", "series": ["The residual resistivity of IrAl (CsCl type) with F on sites of Ir", "The residual resistivity of IrAl (CsCl type) with defects, about 3 for each 100 of all the crystal's sites", "The residual resistivity of aluminides with F on sites of the other element, about 3 for each 100 of all the crystal's sites"], "method": "The Kubo–Greenwood formula, summed by our own script on the levels and velocities of plane-wave PAW DFT in VASP 6.6.1, in r²SCAN, PBEsol and LDA, all on structures that PBEsol relaxed at 520 eV on 2×2×2 k-points. Each method has one self-consistent run on each cell, on 8 other inequivalent k-points, at 400 eV, with a Gaussian smearing of 0.1 eV and the PBE PAW datasets F, Al and Ir. The runs have no spin, and no moments were tried. A periodic cell conducts perfectly by itself, so each one's conductivity, as a mean over directions, was summed with an added scattering rate η of 0.1 to 0.5 eV (a Lorentzian's half width), and fitted to 1/(ρ + aη) + cη. The result is the cells' mean ρ, and the extrapolation is our own. The atoms are at rest, so it leaves out phonons, as well as grain boundaries, surfaces, spin–orbit coupling and localisation beyond the cell.", "structures found by": "Three supercells of different shapes each had 106 Ir and 106 Al sites. In each, 6 random Ir atoms were replaced by F. Each cell was shaken and relaxed on the learned potential PET-MAD, and PBEsol then relaxed its atoms and its cell. The disorder is frozen in, and wasn't annealed. We didn't calculate whether the crystal would hold so much, or would hold it in this form, so a real film may instead have other defects, clusters or a second phase.", "our tests": "We compared about 680 of our results with about 3 defects for each 100 sites, in PBEsol, with the dilute limit by another method and program, which they needn't match exactly. In hosts with ample carriers, about 530 defects with no spin gave a median of 0.99 times that limit, with four fifths between 0.78 and 1.22 times, and all between 0.3 and 2.5. Another 70 weak scatterers, whose limit is under 5 µΩ·cm, gave 0.8 to 2.3 times, and 34 that were run with spin 0.2 to 1.9. In semimetals and other hosts with few carriers, 46 gave 0.1 to 3.3 times. That leaves out the cases that we call unresolved and ten whose guests lay in another place, and no larger amount was compared. The functionals share these errors, so their spread is no bound on them.", "lab check": "This method narrowly passed its lab check on crystals. r²SCAN (or PBEsol, for three with moments) was off by a factor of 1.32 on average, where our limit for passing is 1.35, against the measured residual resistivities of 21 crystals with 2 to 26% of vacancies or solutes. It gave 0.6 to 1.3 times the measured value, but 3.5 times for one nitride whose perfect crystal is unstable. It put in the right order all ten pairs that differ only in amount, and whose measured values differ by over 20%. None had interstitials or exchanged atoms, and none was of NiAl, TiN, Ru, Mo, Rh or Ir.", "doubts": ["Spin–orbit coupling, which these values lack, raised the resistivity of a lone defect of their sort by 22% in our other runs.", "Some of these results are doubtful; see the notes after them."], "results": {"r²SCAN": {"the residual resistivity, in µΩ·cm": 58.6, "the same from each cell alone, µΩ·cm": [69.3, 45.9, 60.4], "the same from η of 0.2 to 0.6 eV, µΩ·cm": 65.8, "the same for the perfect crystal, which should give zero, µΩ·cm": 1.2, "states at the Fermi level, per eV and atom": 0.14, "the perfect crystal's states there": 0.18}, "PBEsol": {"the residual resistivity, in µΩ·cm": 58.2, "the same from each cell alone, µΩ·cm": [67.5, 52.6, 54.6], "the same from η of 0.2 to 0.6 eV, µΩ·cm": 66.6, "the same for the perfect crystal, which should give zero, µΩ·cm": 1.9, "states at the Fermi level, per eV and atom": 0.15, "the perfect crystal's states there": 0.19}, "LDA": {"the residual resistivity, in µΩ·cm": 57.8, "the same from each cell alone, µΩ·cm": [66.4, 54.2, 52.8], "the same from η of 0.2 to 0.6 eV, µΩ·cm": 66.4, "the same for the perfect crystal, which should give zero, µΩ·cm": 2.2, "states at the Fermi level, per eV and atom": 0.15, "the perfect crystal's states there": 0.19}}, "the methods' range, as % of their mean": 1, "the resistivity over the number of defects for each 100 of all the sites, µΩ·cm": {"r²SCAN": 21, "PBEsol": 21, "LDA": 20}, "the relaxed cells, in PBEsol": {"density, g/cm³": 13.0, "the perfect crystal's density, g/cm³": 13.6, "swelling over the perfect crystal with as many sites, % by volume (unsure by 0.5 points or more)": -0.1, "the largest principal strain of any cell against the perfect crystal, at equal volumes, % (unsure by up to 2 points)": 0.4, "rms move of the atoms from their sites, Å": 0.14, "shortest and typical distance from an atom of the first element to the nearest of the second, Å": {"F–F": [2.15, 4.75], "F–Ir": [2.46, 2.65], "F–Al": [1.91, 1.98], "Ir–Ir": [2.86, 2.96], "Ir–Al": [2.47, 2.57], "Al–Al": [2.67, 2.96]}}, "the first cell": {"vectors, Å": [[-0.01, -11.959, 5.974], [2.99, -5.983, -11.96], [14.96, 3.002, 2.987]], "atoms, Å": [["F", 17.47, -6.0, -6.3], ["F", 5.98, -12.38, -6.68], ["F", 5.94, -12.22, 3.61], ["F", 6.07, -10.2, -5.9], ["F", 8.34, -5.68, -8.96], ["F", 15.3, -3.01, -3.38], ["Al", 4.28, -10.26, -7.65], ["Al", 4.46, -16.48, -4.47], ["Al", 4.55, -13.4, -4.52], ["Al", 4.5, -13.45, -1.5], ["Al", 4.55, -10.44, -4.59], ["Al", 4.48, -10.45, -1.48], ["Al", 4.55, -10.52, 1.6], ["Al", 4.48, -10.47, 4.46], ["Al", 4.47, -7.6, -7.45], ["Al", 4.59, -7.58, -4.57], ["Al", 4.49, -7.49, -1.49], ["Al", 4.48, -7.45, 1.52], ["Al", 4.45, -7.42, 4.57], ["Al", 4.5, -4.47, -7.47], ["Al", 4.52, -4.51, -4.52], ["Al", 4.5, -4.49, -1.53], ["Al", 4.51, -4.44, 1.45], ["Al", 7.43, -10.39, -7.42], ["Al", 4.54, -13.41, 1.52], ["Al", 4.52, -1.47, -1.6], ["Al", 4.52, -1.5, 1.54], ["Al", 7.52, -16.5, -4.39], ["Al", 7.42, -13.38, -4.53], ["Al", 7.46, -13.42, -1.5], ["Al", 7.43, -10.44, -4.54], ["Al", 7.46, -10.44, -1.47], ["Al", 7.39, -10.52, 1.6], ["Al", 7.45, -10.45, 4.45], ["Al", 7.42, -7.56, -7.41], ["Al", 7.42, -7.55, -4.55], ["Al", 7.46, -7.48, -1.47], ["Al", 7.46, -7.45, 1.53], ["Al", 7.47, -7.44, 4.51], ["Al", 10.47, -13.42, -4.5], ["Al", 7.55, -4.55, -7.53], ["Al", 7.48, -4.51, -4.5], ["Al", 7.46, -4.48, -1.49], ["Al", 7.47, -4.45, 1.51], ["Al", 10.49, -10.44, -7.47], ["Al", 7.4, -13.39, 1.54], ["Al", 7.43, -1.43, -1.59], ["Al", 7.44, -1.43, 1.58], ["Al", 10.38, -7.36, -7.55], ["Al", 10.43, -4.5, -10.38], ["Al", 10.46, -13.42, -1.49], ["Al", 10.48, -10.43, -4.49], ["Al", 10.45, -10.44, -1.49], ["Al", 10.48, -10.45, 1.5], ["Al", 10.47, -10.46, 4.48], ["Al", 10.46, -7.45, -4.47], ["Al", 10.45, -7.45, -1.48], ["Al", 10.47, -7.44, 1.5], ["Al", 10.47, -7.46, 4.49], ["Al", 13.47, -13.46, -4.49], ["Al", 10.4, -4.51, -7.52], ["Al", 10.44, -4.47, -4.48], ["Al", 10.44, -4.46, -1.49], ["Al", 10.48, -4.43, 1.5], ["Al", 10.5, -4.44, 4.49], ["Al", 10.47, -1.49, -4.49], ["Al", 10.46, -1.47, -1.5], ["Al", 10.49, -1.46, 1.5], ["Al", 13.47, -7.44, -7.47], ["Al", 10.49, 1.49, 1.48], ["Al", 13.45, -13.45, -1.52], ["Al", 13.47, -10.44, -4.5], ["Al", 13.47, -10.46, -1.49], ["Al", 13.48, -10.44, 1.49], ["Al", 13.47, -10.45, 4.45], ["Al", 13.42, -7.47, -4.47], ["Al", 13.45, -7.46, -1.49], ["Al", 13.47, -7.43, 1.49], ["Al", 13.48, -7.45, 4.49], ["Al", 13.48, -7.47, 7.47], ["Al", 13.45, -4.48, -7.5], ["Al", 13.47, -4.4, -4.42], ["Al", 13.53, -4.4, -1.57], ["Al", 13.47, -4.45, 1.5], ["Al", 13.5, -4.45, 4.51], ["Al", 16.47, -10.44, -4.48], ["Al", 13.52, -1.55, -4.45], ["Al", 13.56, -1.56, -1.6], ["Al", 13.49, -1.48, 1.48], ["Al", 13.58, -1.4, 4.58], ["Al", 13.48, 1.49, 1.47], ["Al", 16.54, -4.56, -7.38], ["Al", 16.46, -13.45, -1.5], ["Al", 16.46, -10.44, -1.5], ["Al", 16.47, -10.44, 1.48], ["Al", 1.49, -13.45, 1.46], ["Al", 16.46, -7.41, -4.49], ["Al", 16.43, -7.46, -1.49], ["Al", 1.51, -10.44, -1.5], ["Al", 1.5, -10.44, 1.51], ["Al", 1.51, -10.49, 4.51], ["Al", 16.39, -4.43, -4.41], ["Al", 16.4, -4.42, -1.55], ["Al", 1.51, -7.47, -1.5], ["Al", 1.51, -7.47, 1.51], ["Al", 4.54, -13.41, -7.39], ["Al", 16.38, -1.56, -4.4], ["Al", 1.47, -4.56, -4.57], ["Al", 1.53, -4.49, -1.55], ["Al", 1.47, -4.41, 1.48], ["Al", 1.52, -1.5, -1.54], ["Al", 4.42, -7.57, -10.44], ["Ir", 3.04, -12.02, -8.92], ["Ir", 0.01, -0.02, 0.01], ["Ir", 3.0, -14.94, -5.97], ["Ir", 2.99, -14.9, -3.0], ["Ir", 2.95, -11.93, -5.96], ["Ir", 2.99, -11.93, -3.0], ["Ir", 3.0, -11.95, 0.0], ["Ir", 2.93, -11.95, 2.96], ["Ir", 2.93, -8.97, -5.92], ["Ir", 2.98, -8.96, -2.97], ["Ir", 3.01, -8.97, 0.04], ["Ir", 2.99, -8.92, 3.04], ["Ir", 2.89, -5.93, -8.92], ["Ir", 3.14, -6.0, -5.96], ["Ir", 3.01, -6.0, -3.03], ["Ir", 3.0, -5.98, -0.06], ["Ir", 2.99, -5.88, 2.82], ["Ir", 3.01, -2.99, -5.99], ["Ir", 3.0, -3.0, -3.05], ["Ir", 3.03, -3.0, -0.07], ["Ir", 3.05, -0.08, 0.01], ["Ir", 5.99, -15.09, -5.9], ["Ir", 6.0, -14.98, -2.98], ["Ir", 5.97, -11.94, -3.0], ["Ir", 5.98, -11.93, 0.0], ["Ir", 6.01, -8.98, -9.01], ["Ir", 5.98, -8.99, -2.95], ["Ir", 5.98, -8.95, 0.07], ["Ir", 5.97, -8.92, 3.04], ["Ir", 5.97, -8.96, 6.01], ["Ir", 5.77, -6.06, -8.97], ["Ir", 6.06, -5.98, -6.02], ["Ir", 5.98, -6.05, -2.99], ["Ir", 5.99, -5.96, 0.01], ["Ir", 5.96, -5.95, 3.02], ["Ir", 6.0, -2.97, -5.99], ["Ir", 5.98, -3.1, -3.03], ["Ir", 6.0, -2.93, -0.03], ["Ir", 6.02, -2.99, 2.99], ["Ir", 6.02, 0.04, 0.1], ["Ir", 8.99, -14.81, -2.99], ["Ir", 9.01, -11.91, -5.96], ["Ir", 8.96, -11.87, -2.99], ["Ir", 8.96, -11.93, 0.01], ["Ir", 9.02, -11.93, 2.98], ["Ir", 9.03, -8.95, -5.98], ["Ir", 8.96, -8.94, -2.98], ["Ir", 8.96, -8.96, 0.03], ["Ir", 8.98, -8.94, 2.99], ["Ir", 8.96, -8.96, 5.98], ["Ir", 8.98, -5.98, -5.92], ["Ir", 8.95, -5.97, -2.94], ["Ir", 8.97, -5.96, 0.04], ["Ir", 8.98, -5.95, 3.01], ["Ir", 8.96, -2.97, -5.98], ["Ir", 8.93, -2.97, -2.99], ["Ir", 8.96, -2.95, 0.01], ["Ir", 8.99, -2.96, 3.0], ["Ir", 8.95, 0.02, -0.01], ["Ir", 11.96, -14.93, -3.0], ["Ir", 12.01, -11.94, -5.98], ["Ir", 11.97, -11.94, -2.99], ["Ir", 11.97, -11.94, 0.0], ["Ir", 12.01, -11.95, 2.97], ["Ir", 12.0, -8.94, -5.98], ["Ir", 11.94, -8.96, -2.98], ["Ir", 11.96, -8.95, 0.0], ["Ir", 11.97, -8.94, 2.97], ["Ir", 11.96, -8.96, 5.94], ["Ir", 12.0, -5.96, -8.97], ["Ir", 11.89, -5.96, -5.98], ["Ir", 11.93, -5.96, -2.97], ["Ir", 11.97, -5.94, 0.0], ["Ir", 11.97, -5.95, 2.99], ["Ir", 11.99, -5.96, 5.98], ["Ir", 11.95, -2.97, -5.99], ["Ir", 11.92, -2.97, -2.99], ["Ir", 11.97, -2.97, -0.01], ["Ir", 11.99, -2.96, 3.0], ["Ir", 11.98, 0.0, -0.02], ["Ir", 12.04, 0.01, 3.02], ["Ir", 14.97, -14.96, -3.07], ["Ir", 14.96, -11.97, -3.0], ["Ir", 14.96, -11.96, -0.02], ["Ir", 14.97, -11.88, 2.94], ["Ir", 15.0, -8.93, -5.98], ["Ir", 14.91, -9.0, -2.99], ["Ir", 14.95, -8.95, 0.0], ["Ir", 14.96, -8.9, 2.97], ["Ir", 14.92, -8.97, 5.97], ["Ir", 14.79, -5.94, -5.91], ["Ir", 14.89, -6.03, -2.96], ["Ir", 14.95, -5.96, 0.0], ["Ir", 14.96, -5.94, 2.99], ["Ir", 14.97, -6.0, 6.0], ["Ir", 14.9, -2.99, -6.13], ["Ir", 14.96, -2.99, 0.02], ["Ir", 14.97, -2.95, 3.02], ["Ir", 14.97, -0.01, -0.1], ["Ir", 15.02, 0.02, 2.84]]}, "notes_on_the_results": {"doubts": ["In r²SCAN the cells have so few levels near the Fermi level that the extrapolation is doubtful.", "In the relaxation up to 4 of a cell's atoms on sites moved by over 0.6 Å, so many of its defects may have changed their form, and the name says only how they began."]}, "run_times": ["relaxations with the learned potential PET-MAD, and not DFT, 4 runs (212 atoms): 33 to 94 s each on 4 vCPUs (AMD EPYC).", "PBEsol relaxation, in VASP, 6 runs (212 atoms): 1,059 to 6,912 s each on 32 vCPUs (AMD EPYC).", "r²SCAN single point with optical matrix elements, in VASP, 6 runs (212 atoms): 1,613 to 2,604 s each on 32 vCPUs (AMD EPYC, Intel Xeon).", "PBEsol single point with optical matrix elements, in VASP, 6 runs (212 atoms): 1,468 to 2,475 s each on 32 vCPUs (AMD EPYC).", "LDA single point with optical matrix elements, in VASP, 6 runs (212 atoms): 1,101 to 2,232 s each on 32 vCPUs (AMD EPYC, Intel Xeon)."]}